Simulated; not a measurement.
{"formula": "Be2Si2As3P", "space_group": "C2", "property": "point defect", "of": {"defect": "Si on Be's site"}, "method": {"name": "r²SCAN supercell at one k-point, searched from several starting structures in PBEsol, corrected for its size, and set against HSE06's band edges", "program": "VASP 6.6.1, with our DFT code for the band edges and the permittivity, and pydefect 0.10.1 for the correction", "known_error": "This sort of defect wasn't checked systematically, but donors' levels deeper than 0.1 eV were 0.4 eV from measured ones on average, and anion vacancies' 0.6 eV; formation energies were 0.5 eV off for Schottky and Frenkel pairs, nearly all in halides, and a like calculation of neutral oxygen vacancies was 0.8 eV off."}, "notes": ["Charges from +2 to 0 were calculated, in a supercell of 48 atoms whose images lie 9.9 Å apart. There, at one mean-value k-point, away from Γ, VASP relaxed twelve defect structures with PBEsol, and then, with r²SCAN, the best at each charge that the defect held. A relaxation stops, often at its first step in the second functional, once it is predicted to gain under 4 meV more in the first or 8 meV in the second, and that gain is counted. One that runs out of steps may have up to 50 meV left. The size correction (after Kumagai and Oba) uses a static permittivity of 10.3 to 10.7 by axis.", "Only the nearest neighbours are listed, so longer bonds may be left out.", "The remaining notes are on the crystal's structure and ground state.", "The gap in r²SCAN is typically 20 to 30% too narrow, by our tests."], "caution": "Some of these results are doubtful; see the notes after them.", "structure": {"cell": {"a": 11.766, "b": 5.283, "c": 5.275, "beta": 116.52}, "sites": [["Be", "4c", 0.1219, 0, 0.8638], ["Si", "4c", 0.1232, 0.5138, 0.379], ["As", "2a", 0, 0.2419, 0], ["As", "4c", 0.25, 0.2577, 0.7682], ["P", "2b", 0, 0.7697, 0.5]], "relaxed_in": "r²SCAN", "starting_structure": "a calculated one from the Open Quantum Materials Database"}, "values": {"host_band_gap_eV": 1.6, "stable_charges": [2, 1, 0], "further_charges_may_be_stable": true, "transition_levels": [{"charges": "+2/+1", "above_valence_band_eV": 1.39, "below_conduction_band_eV": 0.21, "kind": "shallow donor"}, {"charges": "+1/0", "above_valence_band_eV": 1.43, "below_conduction_band_eV": 0.17}], "formation_energy_with_fermi_level_at_valence_band_top_eV": {"+2": -0.43, "+1": 0.96, "0": 2.39}, "formation_energy_with_fermi_level_in_mid_gap_eV": 1.17, "growth_for_these_energies": {"favours_the_defect": "most", "chemical_potentials_from_elements_at_0_K_eV": {"Si": 0.0, "Be": -0.69}, "in_equilibrium_with": ["solid BeSiAs₂ from the Materials Project", "solid SiAs (structure by analogy)"]}, "opposite_growth": {"chemical_potentials_from_elements_at_0_K_eV": {"Si": -0.47, "Be": -0.16}, "in_equilibrium_with": ["solid BeSiAs₂ from the Materials Project", "solid BeSiP₂ from the Materials Project", "solid BeAs₂ (structure by analogy)", "solid Be₃P₂ (structure by analogy)"], "adds_to_formation_energy_eV": 1.0}}, "ground_state": {"method": "r²SCAN", "program": "our DFT code", "energy_above_hull_meV_per_atom": 4, "magnetic_order": "none"}, "notes_on_the_results": {"notes": ["Aligned by the mean electrostatic potential, HSE06's valence-band top lies 0.26 eV below r²SCAN's, and its conduction-band bottom 0.09 eV above r²SCAN's, whose gap is 1.25 eV with the supercell's settings. Unless it is said below, a deep level stays put while those edges move, so its depth changes by that edge's shift.", "The level (+2/+1) is shallow: no deeper state of its electron was found by a search that began in PBEsol, and a hydrogen-like model with a calculated band mass of 0.42 free-electron masses binds it by roughly 0.21 eV.", "At a charge of +2, it has 1 P at 2.28 Å and 3 As at 2.35 Å, where Be had 1 P at 2.18 Å and 3 As at 2.25 Å. At a charge of 0, it has 1 P at 2.24 Å, 2 As at 2.35 Å and 1 Si at 2.55 Å, where Be had 1 P at 2.18 Å and 3 As at 2.25 Å (of which 1 As is now 3.25 Å away), and lies 1.0 Å off the site.", "These energies put the crystal 4 meV per atom above its competing phases of other formulas, which is within the functional's error, so it is taken as level with them, which narrows the chemical potentials' range or fixes them.", "No run was made at a negative charge, since the search stops where PBEsol shows no level of the defect's own for more electrons, so such a state isn't ruled out.", "With the Fermi level less than 0.22 eV above the valence-band top its energy is below zero, so it would form until it had pushed the Fermi level back."]}, "run_times": {"this_property": ["Our DFT code, r²SCAN single point (8 atoms, 60 k-points): 9 s on 4 vCPUs (AMD EPYC).", "Our DFT code, HSE06 single point with band energies, 2 runs (8 atoms, 5×5×5 k-mesh, bands at 1 k-point): 63 to 67 s each on 16 vCPUs (AMD EPYC).", "Our DFT code, r²SCAN single point with band energies (8 atoms, 128 k-points, bands at 4 k-points): 13 s on 4 vCPUs (AMD EPYC).", "Our DFT code, r²SCAN DFPT Γ-point phonons, permittivity and Born charges with their ground state (8 atoms, 147 k-points, 9×9×9 k-mesh for the density and further k-points of its own for the field's response): 96 s on 16 vCPUs (AMD EPYC).", "pydefect, finite-size charge corrections, 8 runs: 2 s each on 4 vCPUs, summing to 16 s.", "Its runs, timed or not, include those on the perfect crystal, and any on an element, but not those behind its hull of competing phases."]}}